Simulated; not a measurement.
{"formula": "K2Co3S4", "space_group": "Fmmm", "property": "magnetocrystalline anisotropy and orbital moments", "method": {"name": "r²SCAN with spin–orbit coupling, in the projected form, by second variation, without the spins' canting", "program": "dft", "known_error": "Our tests hardly cover such a crystal, and so don't give its error. r²SCAN has no unique form for spins that can tilt. On 60 random magnets with small cells, in the DFT code but with older PAW data and coarser k-meshes, the spin–orbit part in its multicollinear form, which we trust less, differed from the projected form's by a median of 21%, and had the other sign for 6."}, "notes": ["These values belong to the calculated collinear order, which may well not be the real one, and another order would have others.", "The anisotropy is for 0 K, and includes the dipolar energy. We haven't tested the orbital moments against measurements.", "An element's sites are numbered as they come in the structure.", "The remaining notes are on the crystal's structure and ground state.", "r²SCAN can choose the wrong magnetic order, or give one to a crystal that really has none."], "caution": "Some of these results are doubtful; see the notes after them.", "structure": {"cell": {"a": 5.678, "b": 9.705, "c": 13.4}, "sites": [["K", "8i", 0, 0, 0.3411], ["Co", "4a", 0, 0, 0], ["Co", "8e", 0.25, 0.25, 0], ["S", "16m", 0, 0.1668, 0.11]], "relaxed_in": "r²SCAN", "starting_structure": "a calculated one from the Alexandria database"}, "values": {"anisotropy_constant_MJ_per_m3": 0.063, "anisotropy_energy_meV_per_magnetic_atom": 0.024, "easy_axis": "c", "hard_axis": "b", "direction_is_clear_of_the_known_error": false, "spin_magnetisation_T": 0.19, "orbital_moments_μB": {"spins along c": {"Co1": 0.069, "Co2": 0.07, "S": 0.001}, "spins along a": {"Co1": 0.011, "Co2": 0.02, "S": 0.002}}}, "ground_state": {"method": "r²SCAN", "program": "dft", "energy_above_hull_meV_per_atom": 28, "magnetic_order": "ferromagnetic", "kind_of_order_is_decided_in_this_method": false}, "notes_on_the_results": {"notes": ["These values may be far off, even in sign, since it is an insulator whose Co has 4 of one spin's d orbitals, and 2 of the other's, over 80% full.", "Spin–orbit coupling is added to the collinear state by second variation. In r²SCAN the spin moments within atomic spheres are Co1 0.97, Co2 0.98 μB. Without spin–orbit coupling, and on a rough k-mesh, the gap is about 1.3 eV.", "The easiest direction comes out as c. Spins along a cost 0.0243 meV per magnetic atom more, and along b, the hardest, 0.0265. The barrier between the first two is K = 0.063 MJ/m³. K is less than semilocal functionals usually miss by in an insulator, so which direction is easier isn't settled.", "In meV per magnetic atom, the energy along a less that along c is made of +0.0314 from spin–orbit coupling in second variation and −0.0070 from the dipolar fields between the atoms (without a sample's shape). Half the change in each element's spin–orbit energy is K +0.0005, Co +0.0207, S +0.0110. That splits what two elements cause together equally between them, and would add up to the first part if second order were exact.", "Orbital moments are means over a site's atoms, projected on orthogonalised (Löwdin) atomic orbitals, in second variation, and positive where parallel to the atom's spin.", "The anisotropy field 2|K|/M would be 0.84 T and the hardness 1.49, but no field, magnetic hardness or energy product is given as a value, since K's sign isn't settled.", "The dipolar part is summed over the spin density of the run without spin–orbit coupling. It leaves out each atom's field on itself, taking an atom to be all the points that lie nearest to it. With touching spheres as the atoms, it would be −0.0073 meV per magnetic atom, in place of −0.0070.", "In its projected form, r²SCAN sees the spin density only along the direction that is being tested, so a tilt of the spins away from that direction has no exchange field. Symmetry lets the spins cant when they lie along some of these directions. The projected form leaves out the energy of that canting, which can exceed the whole anisotropy, and reverse its sign. Second variation in the multicollinear form, which includes canting but can also give an ion a false anisotropy, above all one of spin ½, would make the whole energy along a less that along c −0.75 meV per magnetic atom, in place of +0.02, and a the easiest direction.", "The finest k-mesh has 504 points, with a smearing of 0.05 eV. The directions are compared by their free energies at that smearing. The PAW data and the cutoff, of 561 eV, are the defaults of the DFT code.", "The remaining notes are on the crystal's structure and ground state.", "The crystal lies 28 meV per atom above another structure of this formula, one built by analogy with a form of K₂Mn₃S₄, in space group P2/c.", "The magnetic order is undecided, since the lowest states are too close to rank with confidence.", "The gap depends on the order: in r²SCAN and on the same k-points, another state, with opposed spins and no net moment, has a gap that is 0.14 eV wider.", "Without a U, the gap in r²SCAN of a compound with moments on an open d shell can be several times too narrow."]}, "run_times": {"this_property": ["r²SCAN single point (9 atoms, 63 k-points, spin-polarised): 13 s on 4 vCPUs (Intel Xeon).", "NumPy and SciPy, dipolar sum over the spin density: 7 s on 4 vCPUs (Intel Xeon).", "r²SCAN single point with force-theorem magnetic anisotropy, continued from the converged state, 2 runs (9 atoms, 63 k-points, 504-point k-mesh for the non-self-consistent bands, spin-polarised): 76 s to 1.8 min each on 4 vCPUs (Intel Xeon).", "Together these used 13 vCPU-minutes."]}}